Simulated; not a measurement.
{"formula": "ScIn3", "space_group": "Pm-3m", "property": "orbital make-up of the electronic states", "method": {"name": "r²SCAN, with Löwdin's projections of the states", "program": "our DFT code", "known_error": "In our tests on 61 crystals, our DFT code and VASP agreed within 0.05 eV on a centre and 1 point on a share nine times in ten, but another choice of orbitals often changes a share by 10 to 60% of itself, and typically moves a centre by 0.1 eV, or by 0.3 for an early metal's d and 0.7 for a metal's p."}, "notes": ["Our DFT code projects the states on free atoms' orbitals, made orthogonal by Löwdin's method, and our own script averages over energy, so counts and shares are approximate.", "A shell's centre is the mean energy of the middle 80% of its filled states, over all its element's atoms, and its marks are the means around their 10% and 90% points. Its count includes its share of the bonds, so a formally empty shell has one too.", "Energies are from the Fermi level, and states are counted down to −17 eV. A shell may have gaps between its marks, so its centre is a mean and needn't be a level. Weight in a distant band can pull a mark far out, and the centre too.", "Densities of states are of both spins, and are converged to about 5%, except beside narrow peaks and in dips. Those at the Fermi level are averaged over about 0.1 eV, so beside a steep edge they take in its tail.", "The rest of the states lies in shells that aren't named, such as most elements' outer s, or in no orbital, as between the atoms. Most metals' empty p shells aren't projected on, so their neighbours' counts and shares take in part of that weight.", "The d shell of Sc is wide enough to take in part of the neighbours' states, so its weight in the filled states and at the Fermi level can be too high.", "These states are calculated without spin–orbit coupling, which would split In 5p."], "structure": {"cell": {"a": 4.491}, "sites": [["Sc", "1a", 0, 0, 0], ["In", "3c", 0, 0.5, 0.5]], "relaxed_in": "r²SCAN", "starting_structure": "a measured one from the Crystallography Open Database"}, "values": {"filled_shells": {"Sc 3d": {"electrons_per_atom": 2.0, "centre_eV": -1.75, "lower_mark_eV": -5.2, "upper_mark_eV": -0.3}, "In 5s": {"electrons_per_atom": 1.1, "centre_eV": -5.7, "lower_mark_eV": -9.1, "upper_mark_eV": -1.7}, "In 5p": {"electrons_per_atom": 2.1, "centre_eV": -3.52, "lower_mark_eV": -7.8, "upper_mark_eV": -0.9}}, "states_at_the_fermi_level_per_eV_per_atom": 0.52, "mean_states_per_eV_per_atom_in_ranges_from_the_fermi_level": {"−1.5 to 0 eV": 0.44, "−0.3 to 0 eV": 0.48, "0 to 0.3 eV": 0.39, "0 to 1.5 eV": 0.58}, "shares_at_the_fermi_level_percent": {"In 5p": 38, "Sc 3d": 35, "In 5s": 23, "the rest": 5}, "states_at_the_fermi_level_per_eV_per_atom_of_its_element": {"Sc 3d": 0.72, "In 5s": 0.16, "In 5p": 0.26}}, "ground_state": {"method": "r²SCAN", "program": "our DFT code", "energy_above_hull_meV_per_atom": 0, "magnetic_order": "none"}, "notes_on_the_results": {"notes": ["Within 1.5 eV of the Fermi level the density of states, per eV and atom and averaged over about 0.1 eV, is highest (1.06) at the upper end of that range. Within 1.5 eV of the Fermi level it is lowest (0.29) at +0.30 eV."]}, "run_times": {"this_property": ["Our DFT code, r²SCAN single point with density of states (4 atoms, 8×8×8 k-mesh, 15×15×15 k-mesh for the density of states): 6 s on 4 vCPUs (AMD EPYC)."]}}